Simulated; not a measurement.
{"formula": "V2Co2Au", "space_group": "P4/mbm", "property": "electric field gradients and quadrupole couplings", "method": {"name": "r²SCAN", "program": "dft", "known_error": "These runs use the DFT code's usual PAW data, as the ground state did."}, "notes": ["The gradients are for atoms at rest. Vzz is the tensor's principal value of largest size. A coupling is the size of eQVzz/h, for the isotope's tabulated quadrupole moment Q (Stone, IAEA, INDC(NDS)-0833, 2021).", "Spin–orbit coupling is left out, which can move the gradients at and beside Au. In our tests it moved some heavy elements' by next to nothing, and Bi's in Bi₂Se₃ by over half.", "The gradients are those of the magnetic state, whose order, uneven filling of the orbitals or slight distortion can give a site a gradient or an asymmetry that the structure's symmetry forbids. Where it makes a site's atoms differ, the largest is given. An NQR line leaves out the hyperfine field of that order, which would split it.", "The remaining notes are on the crystal's structure and ground state.", "r²SCAN puts the magnetic metals Cr, Fe and Co too low in energy beside many of their compounds, so one that has been made can seem unstable, most of all where that element is among its competing phases.", "r²SCAN can give a metal moments that are too large, or that the real one lacks, and can choose the wrong order."], "caution": "Some of these results are doubtful; see the notes after them.", "structure": {"cell": {"a": 6.809, "c": 2.755}, "sites": [["V", "4g", 0.1635, 0.6635, 0], ["Co", "4h", 0.3697, 0.8697, 0.5], ["Au", "2b", 0, 0, 0.5]], "relaxed_in": "r²SCAN", "starting_structure": "a calculated one from the Alexandria database"}, "values": {"sites": {"V": {"Vzz_1e21_V_per_m2": 3.45, "asymmetry": 0.56, "isotope": "51V", "quadrupole_coupling_size_MHz": 4.33, "highest_NQR_line_MHz": 0.898}, "Co": {"Vzz_1e21_V_per_m2": 2.55, "asymmetry": 0.02, "isotope": "59Co", "quadrupole_coupling_size_MHz": 25.9, "highest_NQR_line_MHz": 5.55}, "Au": {"Vzz_1e21_V_per_m2": 12.2, "asymmetry": 0.0, "Vzz_axis": "along c (towards a neighbouring Au)", "isotope": "197Au", "quadrupole_coupling_size_MHz": 161, "highest_NQR_line_MHz": 80.5}}}, "ground_state": {"method": "r²SCAN", "program": "dft", "energy_above_hull_meV_per_atom": 119, "magnetic_order": "antiferromagnetic"}, "notes_on_the_results": {"notes": ["By Löwdin's projections in the DFT code, Au's d orbitals hold 9.58 electrons, and dxy + dx²−y² − (dxz + dyz)/2 − dz² is −0.04, with z along the axis of Vzz. These counts move charge from anions to cations, so they compare only between sites with like neighbours, and to about 0.03 electron. A positive imbalance makes Vzz more positive, but uneven p orbitals, which aren't counted, often outweigh it.", "The gradient at Au is less sure than the known error says. Those of linear gold(I) were 11 to 38% too small, and those of square-planar gold(III) up to 1.9 mm/s off, most of all where the measured one is near zero.", "At V and Co, a coarser mesh of k-points may change the gradient by up to a quarter, or by 0.04 × 10²¹ V/m² where it is small."]}, "run_times": {"this_property": ["r²SCAN single point with electric field gradients (10 atoms, 3,078 k-points, spin-polarised): 1.7 min on 16 vCPUs (Intel Xeon).", "r²SCAN single point with electric field gradients on a coarser k-mesh as a check (10 atoms, 1,470 k-points, spin-polarised): 4.2 min on 4 vCPUs (Intel Xeon).", "r²SCAN single point (10 atoms, 650 k-points, spin-polarised): 2.5 min on 16 vCPUs (Intel Xeon).", "Together these used 83 vCPU-minutes."]}}